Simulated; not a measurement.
{"formula": "Sr2Pd3Bi3", "space_group": "Immm", "property": "electric field gradients and quadrupole couplings", "method": {"name": "r²SCAN+rVV10", "program": "our DFT code", "known_error": "In our tests on 74 crystals, 83 quadrupole couplings of various elements lay typically 10% from the measured ones, and within 25% four times in five, though small ones can be far off."}, "notes": ["The gradients are for atoms at rest. Vzz is the tensor's principal value of largest size. A coupling is the size of eQVzz/h, for the isotope's tabulated quadrupole moment Q (Stone, IAEA, INDC(NDS)-0833, 2021, and for Bi arXiv:2503.19488). A site's number counts its element's sites in the structure's order. The gradients are calculated with harder PAW data than usual, which can change the gradients at elements other than Bi by about a tenth.", "Spin–orbit coupling is left out, which can move the gradients at and beside Bi. In our tests it moved some heavy elements' by next to nothing, and Bi's in Bi₂Se₃ by over half."], "caution": "Some of these results are doubtful; see the notes after them.", "structure": {"cell": {"a": 4.569, "b": 4.776, "c": 39.057}, "sites": [["Sr", "4i", 0, 0, 0.1756], ["Sr", "4j", 0.5, 0, 0.4326], ["Pd", "2a", 0, 0, 0], ["Pd", "2c", 0.5, 0.5, 0], ["Pd", "4j", 0.5, 0, 0.1091], ["Pd", "4j", 0.5, 0, 0.2472], ["Bi", "4i", 0, 0, 0.2854], ["Bi", "4i", 0, 0, 0.3632], ["Bi", "4j", 0.5, 0, 0.0406]], "relaxed_in": "r²SCAN+rVV10", "starting_structure": "a guess, made by putting other elements into another crystal's structure, and relaxing or resizing it with learned potentials"}, "values": {"sites": {"Sr1": {"Vzz_1e21_V_per_m2": 1.7, "asymmetry": 0.39, "isotope": "87Sr", "quadrupole_coupling_size_MHz": 12.5, "highest_NQR_line_MHz": 2.06}, "Sr2": {"Vzz_1e21_V_per_m2": 1.16, "asymmetry": 0.82, "isotope": "87Sr", "quadrupole_coupling_size_MHz": 8.56, "highest_NQR_line_MHz": 1.35}, "Pd1": {"Vzz_1e21_V_per_m2": 3.23, "asymmetry": 0.53, "isotope": "105Pd", "quadrupole_coupling_size_MHz": 51.5, "highest_NQR_line_MHz": 14.7}, "Pd2": {"Vzz_1e21_V_per_m2": 3.83, "asymmetry": 0.28, "isotope": "105Pd", "quadrupole_coupling_size_MHz": 61.1, "highest_NQR_line_MHz": 18.1}, "Pd3": {"Vzz_1e21_V_per_m2": -6.73, "asymmetry": 0.93, "isotope": "105Pd", "quadrupole_coupling_size_MHz": 107, "highest_NQR_line_MHz": 28.7}, "Pd4": {"Vzz_1e21_V_per_m2": 0.78, "asymmetry": 0.41, "isotope": "105Pd", "quadrupole_coupling_size_MHz": 12.4, "highest_NQR_line_MHz": 3.6}, "Bi1": {"Vzz_1e21_V_per_m2": 48.3, "asymmetry": 0.01, "Vzz_axis": "along c", "isotope": "209Bi", "quadrupole_coupling_size_MHz": 493, "highest_NQR_line_MHz": 82.2}, "Bi2": {"Vzz_1e21_V_per_m2": 54.8, "asymmetry": 0.0, "Vzz_axis": "along c", "isotope": "209Bi", "quadrupole_coupling_size_MHz": 559, "highest_NQR_line_MHz": 93.2}, "Bi3": {"Vzz_1e21_V_per_m2": 25.5, "asymmetry": 0.66, "Vzz_axis": "along c (towards a neighbouring Pd)", "isotope": "209Bi", "quadrupole_coupling_size_MHz": 260, "highest_NQR_line_MHz": 41.8}}}, "ground_state": {"method": "r²SCAN+rVV10", "program": "our DFT code", "energy_above_hull_meV_per_atom": 50, "magnetic_order": "none"}, "notes_on_the_results": {"notes": ["By Löwdin's projections, Bi1's p orbital along the axis of Vzz holds 0.96 electrons, and the two across it 1.22 each on average; Bi2's p orbital along the axis of Vzz holds 1.01 electrons, and the two across it 1.31 each on average; Bi3's p orbital along the axis of Vzz holds 1.05 electrons, and the two across it 1.23 each on average. These counts move charge from anions to cations, so they compare only between sites with like neighbours, and to about 0.03 electron. In our tests such counts followed large changes of a gradient, but not always those of about 10%.", "The gradient at Pd1, Pd2, Pd3 and Pd4 is what is left of large parts that cancel. In our repeats of gradients over 0.3 × 10²¹ V/m² that passed our other checks, our DFT code's and VASP's sizes differed by over a quarter at 3 of 36 sites of Pd and 12 of 55 of Pt.", "At Sr1, Sr2, Pd1, Pd2, Pd3 and Pd4, a coarser mesh of k-points may change the gradient by up to a quarter, or by 0.04 × 10²¹ V/m² where it is small.", "Where the asymmetry is near 1, Vzz's sign and axis say little."]}, "run_times": {"this_property": ["Our DFT code, r²SCAN+rVV10 single point with electric field gradients, 2 runs (16 atoms, 800 eV cutoff): 2.3 min (256 k-points) and 3.8 min (484 k-points) on 16 vCPUs (Intel Xeon).", "Our DFT code, r²SCAN+rVV10 single point (16 atoms, 256 k-points): 44 s on 16 vCPUs (Intel Xeon).", "Together these used 1.8 vCPU-hours."]}}